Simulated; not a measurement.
{"formula": "AgPd(SO4)2", "space_group": "P-1", "property": "electric field gradients and quadrupole couplings", "method": {"name": "r²SCAN", "program": "dft", "known_error": "In our tests on 74 crystals, none a known magnet or with a U, 83 quadrupole couplings lay typically 10% from the measured ones, but small ones can be far off, and in four salts with nearly degenerate d orbitals Fe's Mössbauer splittings were mostly 1.6 to 3 times too large."}, "notes": ["The gradients are for atoms at rest. Vzz is the tensor's principal value of largest size. A coupling is the size of eQVzz/h, for the isotope's tabulated quadrupole moment Q (Stone, IAEA, INDC(NDS)-0833, 2021). A site's number counts its element's sites in the structure's order.", "The gradients are those of the magnetic state, whose order, uneven filling of the orbitals or slight distortion can give a site a gradient or an asymmetry that the structure's symmetry forbids. Where it makes a site's atoms differ, the largest is given. An NQR line leaves out the hyperfine field of that order, which would split it.", "The remaining notes are on the crystal's structure and ground state.", "r²SCAN can choose the wrong magnetic order, or give one to a crystal that really has none."], "caution": "The crystal's structure or ground state is in some doubt; see the notes after the results.", "values": {"sites": {"Ag": {"Vzz_1e21_V_per_m2": 3.46, "asymmetry": 0.32}, "Pd": {"Vzz_1e21_V_per_m2": null}, "S": {"Vzz_1e21_V_per_m2": -2.92, "asymmetry": 0.71, "isotope": "33S", "quadrupole_coupling_size_MHz": 4.9, "highest_NQR_line_MHz": 2.65}, "O1": {"Vzz_1e21_V_per_m2": 14.6, "asymmetry": 0.69, "Vzz_axis": "at 17° to its shortest bond (to S)", "isotope": "17O", "quadrupole_coupling_size_MHz": 9.05, "highest_NQR_line_MHz": 2.52}, "O2": {"Vzz_1e21_V_per_m2": 13.2, "asymmetry": 0.42, "Vzz_axis": "towards a neighbouring S", "isotope": "17O", "quadrupole_coupling_size_MHz": 8.2, "highest_NQR_line_MHz": 2.38}, "O3": {"Vzz_1e21_V_per_m2": 11.8, "asymmetry": 0.07, "Vzz_axis": "towards a neighbouring S", "isotope": "17O", "quadrupole_coupling_size_MHz": 7.31, "highest_NQR_line_MHz": 2.19}, "O4": {"Vzz_1e21_V_per_m2": 15.0, "asymmetry": 0.7, "Vzz_axis": "at 15° to its shortest bond (to S)", "isotope": "17O", "quadrupole_coupling_size_MHz": 9.29, "highest_NQR_line_MHz": 2.59}}}, "structure": {"cell": {"a": 4.663, "b": 4.756, "c": 7.794, "alpha": 75.55, "beta": 73, "gamma": 60.92}, "sites": [["Ag", "1a", 0, 0, 0], ["Pd", "1h", 0.5, 0.5, 0.5], ["S", "2i", 0.2344, 0.2517, 0.259], ["O", "2i", 0.0894, 0.4709, 0.6693], ["O", "2i", 0.2119, 0.9429, 0.318], ["O", "2i", 0.3078, 0.3185, 0.0626], ["O", "2i", 0.4873, 0.766, 0.671]], "relaxed_in": "r²SCAN", "starting_structure": "a calculated one from the Alexandria database"}, "ground_state": {"method": "r²SCAN", "program": "dft", "energy_above_hull_meV_per_atom": 18, "magnetic_order": "antiferromagnetic"}, "notes_on_the_results": {"notes": ["In 10²¹ V/m², Vzz comes out as −10.4 (asymmetry 0.21) at Pd. That isn't given as a value, since it's what is left of large parts that cancel, on which our codes have disagreed.", "By Löwdin's projections, O1's p orbital along the axis of Vzz holds 1.42 electrons, and the two across it 1.76 each on average; O2's p orbital along the axis of Vzz holds 1.45 electrons, and the two across it 1.76 each on average; O4's p orbital along the axis of Vzz holds 1.42 electrons, and the two across it 1.77 each on average. These counts move charge from anions to cations, so they compare only between sites with like neighbours, and to about 0.03 electron. In our tests such counts followed large changes of a gradient, but not always those of about 10%.", "The remaining notes are on the crystal's structure and ground state.", "The crystal's relaxation began in space group R-3 with 12 atoms in the primitive cell, and didn't keep that symmetry.", "Without a U, the gap in r²SCAN of a compound with moments on an open d shell can be several times too narrow."]}, "run_times": {"this_property": ["r²SCAN single point with electric field gradients (24 atoms, 144 k-points, spin-polarised): 33 s on 16 vCPUs (AMD EPYC).", "r²SCAN single point (24 atoms, 144 k-points, spin-polarised): 43 s on 16 vCPUs (AMD EPYC).", "Together these used 20 vCPU-minutes."]}}